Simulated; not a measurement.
{"formula": "Sc3MnPt4", "space_group": "P4/mmm", "property": "Bader charges", "method": {"name": "r²SCAN, with Bader's analysis of the density", "program": "our DFT code", "known_error": "In our tests on over 100 crystals, our DFT code's and VASP's mean charges of an element differed by 0.01 e in the median, and by about 0.3 e at most, in perchlorates, where our DFT code's match a calculation with all the electrons."}, "notes": ["Sites are numbered by element in the order of the structure's list, and are given only where an element's atoms differ by 0.05 e or more.", "A Bader charge is not an oxidation state: in a salt it's usually smaller, and in an alloy it also counts how the atoms share the space.", "Our own script averages the atoms' charges, and gives any maximum of the density on a bond between two like atoms of a non-metal or metalloid to those atoms.", "Electrons between the atoms, as in an electride, count as an atom's unless the density has a maximum there.", "The values leave out spin–orbit coupling.", "The remaining notes are on the crystal's structure and ground state.", "r²SCAN can give a metal moments that are too large, or that the real one lacks, and can choose the wrong order."], "caution": "The crystal's structure or ground state is in some doubt; see the notes after the results.", "values": {"mean_charges_e": {"Sc": 1.69, "Mn": 0.97, "Pt": -1.51}, "charges_of_unlike_sites_e": {"Pt1": -1.64, "Pt2": -1.37}, "mean_basin_volumes_Å3": {"Sc": 9.9, "Mn": 10.9, "Pt": 23.9}}, "structure": {"cell": {"a": 3.291, "c": 12.588}, "sites": [["Sc", "1a", 0, 0, 0], ["Sc", "2g", 0, 0, 0.2601], ["Mn", "1b", 0, 0, 0.5], ["Pt", "2h", 0.5, 0.5, 0.1296], ["Pt", "2h", 0.5, 0.5, 0.3842]], "relaxed_in": "r²SCAN", "starting_structure": "a calculated one from the Alexandria database"}, "ground_state": {"method": "r²SCAN", "program": "our DFT code", "energy_above_hull_meV_per_atom": 30, "magnetic_order": "antiferromagnetic"}, "notes_on_the_results": {"notes": ["The remaining notes are on the crystal's structure and ground state.", "In its magnetic order, a distortion strains the crystal by up to 1.0%, which is averaged out in the structure that is given."]}, "run_times": {"this_property": ["Our DFT code, r²SCAN single point with Bader charges (32 atoms, 256 k-points, spin-polarised): 2.4 min on 16 vCPUs (AMD EPYC)."]}}